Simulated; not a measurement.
{"formula": "B3N3H12", "space_group": "Pbcm", "property": "relaxed structure and formation energy", "method": {"name": "r²SCAN+rVV10", "program": "dft", "known_error": "On molecular and organic crystals with hydrogen in our tests, none with a Hubbard U, it put 14 formation energies 0.1 eV per atom below their measured enthalpies, and made volumes 5% too small, on average. Its competing phases and elements may have used any of our builds. Put on one zero, their energies agreed within 0.13 meV per atom in nine of ten, but about one magnetic run in fifty ended in another state."}, "notes": ["The hull is built from a list of measured and predicted phases of these elements, in the same method. Most of those were relaxed by a learned potential and then loosely by DFT, which in a few left the potential's cell as it was.", "The formation energy leaves out zero-point energy, which matters with so much hydrogen, and in our tests those of compounds rich in N–H bonds lay 0.06 to 0.19 eV per atom below their measured enthalpies.", "The cohesive energy is relative to free atoms, and not to free molecules.", "A label such as N1 counts that element's sites, in the structure's order.", "Our list of phases has no other structure of this formula, so none was compared.", "In a crystal of molecules, the gap in r²SCAN+rVV10 was typically 35 to 45% narrower than by G₀W₀ in our tests."], "values": {"formation_energy_eV_per_atom": -0.42, "energy_above_hull_meV_per_atom": 53, "cohesive_energy_eV_per_atom": 3.83, "band_gap_eV": 6.25, "gap_is_direct": true, "least_direct_gap_eV": 6.25, "density_g_per_cm3": 1.02, "volume_Å3_per_atom": 7.84, "magnetic_order": "none", "dimensions_of_bonding": 0, "is_polar": false, "nearest_neighbours_Å": {"N–H": 1.02, "H–B": 1.22}, "neighbours": {"N1 and N2": "2 H at 1.02 Å (104° apart) and 2 B at 1.57 to 1.58 Å (B–N–B 115°)", "H1, H3, H5 and H7": "1 N at 1.02 Å", "H2, H4, H6 and H8": "1 B at 1.22 Å", "B1 and B2": "2 H at 1.22 Å (111 to 112° apart) and 2 N at 1.57 to 1.58 Å (N–B–N 107°)"}, "lowest_mixture_of_other_formulas": [{"formula": "H2", "space_group": "I4/mmm", "share_of_atoms": 0.667, "formation_energy_eV_per_atom": -0.004, "structure_is_from": "the Materials Project"}, {"formula": "BN", "space_group": "P6_3/mmc", "share_of_atoms": 0.333, "formation_energy_eV_per_atom": -1.409, "structure_is_from": "the Materials Project"}], "energy_above_that_mixture_meV_per_atom": 53}, "measured": ["Measured at 180 K: a = 4.383 Å, b = 12.193 Å and c = 11.180 Å (Lingam et al., Inorganic Chemistry, 2012; COD 4331381). The relaxed volume is 5.6% smaller. In the measured cell, the relaxed fractional coordinates put every atom but H within 0.04 Å of its measured place, and every H within 0.19 Å. A measured place of H is often rough, above all where it was found with X-rays, which hardly see H and put it too near the atom that it is bonded to.", "Measured on (BH2NH2)3 (orthorhombic): density 0.95 g/cm³ (298 K, calculated from lattice parameters).", "Measured on (BH2NH2)3 (orthorhombic): density 0.96 g/cm³ (298 K).", "Measured: volume 8.30 Å³/atom (180 K, diffraction)."], "structure": {"cell": {"a": 4.283, "b": 12, "c": 10.979}, "sites": [["N", "4d", 0.2443, 0.1322, 0.25], ["N", "8e", 0.245, 0.5506, 0.6346], ["H", "4d", 0.007, 0.1407, 0.25], ["H", "4d", 0.243, 0.7898, 0.25], ["H", "4d", 0.3261, 0.2121, 0.25], ["H", "4d", 0.3595, 0.3794, 0.25], ["H", "8e", 0.0076, 0.5548, 0.627], ["H", "8e", 0.2443, 0.1215, 0.0409], ["H", "8e", 0.3259, 0.5899, 0.5585], ["H", "8e", 0.36, 0.576, 0.1268], ["B", "4d", 0.3559, 0.8828, 0.25], ["B", "8e", 0.3556, 0.0745, 0.1293]], "relaxed_in": "r²SCAN+rVV10", "before_relaxation": {"source": "a measured one from the Crystallography Open Database", "space_group": "Pbcm", "cell": {"a": 4.383, "b": 12.193, "c": 11.18}, "sites": [["N", "4d", 0.2447, 0.1294, 0.25], ["N", "8e", 0.246, 0.5506, 0.637], ["H", "4d", 0.049, 0.1368, 0.25], ["H", "4d", 0.243, 0.795, 0.25], ["H", "4d", 0.314, 0.1978, 0.25], ["H", "4d", 0.389, 0.3776, 0.25], ["H", "8e", 0.05, 0.5541, 0.6297], ["H", "8e", 0.246, 0.1142, 0.0483], ["H", "8e", 0.321, 0.5846, 0.5716], ["H", "8e", 0.387, 0.5745, 0.1285], ["B", "4d", 0.3545, 0.8834, 0.25], ["B", "8e", 0.3531, 0.0726, 0.1308]]}}, "notes_on_the_results": {"notes": ["DFT reaches this structure both by itself and after a learned potential has taken the relaxation's first steps. No distortion of lower symmetry was looked for, except any that an order of spins or orbitals brings, so the crystal may be unstable against one.", "Its volume ends 6% smaller than in the measured structure from which it began. The calculation leaves out thermal and zero-point expansion.", "The strongest bonds, judged by their lengths, form separate B₃N₃H₁₂ groups, and the shortest contact between those is H–H at 2.01 Å. Between atoms other than H it is N–B at 3.38 Å.", "The formation energy is relative to N₂ molecules, H₂ molecules and α-rhombohedral B.", "The relaxed crystal is itself among the listed phases, one from the Materials Project, and the Materials Project or the COD lists a sample in its space group.", "No moments survive from a start with parallel spins.", "The band gap is direct, at Γ."]}, "run_times": {"relaxation_and_ground_state": ["The learned potential PET-MAD, first guess at the structure, which DFT may not use (72 atoms): 37 s on 4 vCPUs (AMD EPYC).", "r²SCAN+rVV10 single point, 2 runs (72 atoms, 20 k-points, spin-polarised): 13 to 17 s each on 16 vCPUs (AMD EPYC).", "r²SCAN+rVV10 relaxation, 4 runs (72 atoms): from 12 s (12 k-points, 5 steps) to 22 s (20 k-points, 9 steps) on 16 vCPUs (AMD EPYC), summing to 63 s.", "r²SCAN+rVV10 single point with band energies, 2 runs (72 atoms, 20 k-points): 9 s (bands at 4 k-points) and 15 s (bands at 42 k-points) on 16 vCPUs (AMD EPYC).", "Together these used 34 vCPU-minutes."]}}